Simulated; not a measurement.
{"formula": "BeCdSi2P4", "space_group": "I-4", "property": "self-trapping of a carrier as a small polaron", "of": {"carrier": "hole"}, "method": {"name": "r²SCAN supercell at one k-point, searched from several distortions in PBEsol, with the carrier's self-interaction avoided by taking its energy from an orbital of the distorted, neutral cell and its forces from a run with a twentieth of it", "program": "VASP 6.6.1, with our DFT code for the permittivities", "known_error": "In 34 cases in oxides and halides, of which only three were free holes, it agreed with measurement on whether a carrier traps itself."}, "notes": ["A starting distortion around a single atom was calculated for P, and for no other element.", "Only a few of the crystal's bonds and sites were distorted, so a trap elsewhere isn't ruled out.", "The remaining notes are on the crystal's structure and ground state.", "The gap in r²SCAN is typically 20 to 30% too narrow, by our tests."], "structure": {"cell": {"a": 5.376, "c": 10.466}, "sites": [["Be", "2a", 0, 0, 0], ["Cd", "2c", 0, 0.5, 0.25], ["Si", "2b", 0, 0, 0.5], ["Si", "2d", 0, 0.5, 0.75], ["P", "8g", 0.2257, 0.2668, 0.8856]], "relaxed_in": "r²SCAN", "starting_structure": "a calculated one from the Open Quantum Materials Database"}, "values": {"trapping_energy_eV": 0.0}, "ground_state": {"method": "r²SCAN", "program": "our DFT code", "energy_above_hull_meV_per_atom": 48, "magnetic_order": "none"}, "notes_on_the_results": {"notes": ["The supercell has 48 atoms, and its images lie 10.0 Å apart. In that cell, at one mean-value k-point, away from Γ, VASP relaxed one starting distortion with PBEsol, in which it never bound the hole, and then that one with r²SCAN. In r²SCAN, at that k-point, the undistorted cell's highest filled orbital is 79% on P and 14% on Cd, counting only what lies within spheres about the atoms.", "No self-trapped hole was found. From the likeliest starting structure it spread too far to count as localised in both functionals, even when the forces that it exerts on the atoms were artificially increased. So the trapping energy is given as 0. A large polaron, wider than the cell, isn't ruled out."]}, "run_times": {"this_property": ["Our DFT code, r²SCAN single point (8 atoms, 75 k-points): 6 s on 4 vCPUs (Intel Xeon Platinum 8488C).", "Our DFT code, r²SCAN DFPT Γ-point phonons, permittivity and Born charges with their ground state (8 atoms, 5×5×5 k-mesh, further k-points of its own for the field's response): 25 s on 16 vCPUs (AMD EPYC)."]}}